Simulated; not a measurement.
{"formula": "Ti2CoPt", "space_group": "P4/mmm", "property": "plasma frequency and Fermi velocity", "method": {"name": "r²SCAN", "program": "The DFT code and BoltzTraP2 26.3.1", "known_error": "In our tests on 28 metals, its plasma frequencies missed the measured ones by 13% in the median and were mostly too high, most of all in the magnets Fe and FeSn, at 1.7 and 2.6 times the measured."}, "notes": ["BoltzTraP2 interpolated the bands from 765 irreducible k-points. The sums over the Fermi surface are at 300 K, without spin–orbit coupling. The plasma frequency is Drude's, unscreened. All electrons are taken to have one mean free path λ, which isn't calculated. Correlations that make electrons heavier are left out.", "These are the figures of the magnetic order that is given, and can change much with that order.", "The remaining notes are on the crystal's structure and ground state.", "r²SCAN puts the magnetic metals Cr, Fe and Co too low in energy beside many of their compounds, so one that has been made can seem unstable, most of all where that element is among its competing phases.", "r²SCAN can give a metal moments that are too large, or that the real one lacks, and can choose the wrong order."], "structure": {"cell": {"a": 2.884, "c": 6.923}, "sites": [["Ti", "2g", 0, 0, 0.2272], ["Co", "1c", 0.5, 0.5, 0], ["Pt", "1d", 0.5, 0.5, 0.5]], "relaxed_in": "r²SCAN", "starting_structure": "a calculated one from the Alexandria database"}, "values": {"plasma_frequency_eV": 3.73, "rms_fermi_velocity_1e5_m_per_s": 3.56, "resistivity_times_mean_free_path_1e-16_ohm_m2": 14.0, "lowest_plasma_frequency_eV": 2.23, "highest_plasma_frequency_eV": 4.29, "resistivity_times_mean_free_path_along_best_axis_1e-16_ohm_m2": 10.8, "resistivity_times_mean_free_path_along_worst_axis_1e-16_ohm_m2": 33.8, "spin_polarisation_of_current_percent": 3}, "ground_state": {"method": "r²SCAN", "program": "dft", "energy_above_hull_meV_per_atom": 81, "magnetic_order": "ferrimagnetic"}, "notes_on_the_results": {"notes": ["The plasma frequency is 4.29 eV in the ab plane and 2.23 along c, with a root mean square of 3.73.", "The resistivity times λ is 10.8 × 10⁻¹⁶ Ω m² in the ab plane and 33.8 along c, with a harmonic mean of 14.0.", "The mean plasma frequency is 2.67 eV for the majority spin and 2.60 eV for the minority spin, which add in squares. In these sums the two spins have 0.39 and 0.22 states per eV and atom, with root-mean-square velocities of 3.18 and 4.16 × 10⁵ m/s. With one relaxation time, the current's spin polarisation is 3%, in favour of the majority spin."]}, "run_times": {"this_property": ["r²SCAN single point with band energies, 5 runs (4 atoms, 4,096 k-points, spin-polarised): from 12 s (bands at 315 k-points) to 19 s (bands at 765 k-points) on 16 vCPUs (AMD EPYC), summing to 78 s.", "BoltzTraP2, band interpolation and Boltzmann transport, 3 runs (4 atoms): from 11 s (10 bands, 135 irreducible k-points) to 12 s (11 bands, 315 irreducible k-points) on 4 vCPUs (AMD EPYC), summing to 34 s.", "Together these used 23 vCPU-minutes."]}}